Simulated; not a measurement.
{"formula": "Y2Sc", "space_group": "C2/m", "property": "electric field gradients and quadrupole couplings", "method": {"name": "r²SCAN", "program": "dft", "known_error": "In our tests on 74 crystals, none a known magnet or with a U, 83 quadrupole couplings lay typically 10% from the measured ones, but small ones can be far off, and in four salts with nearly degenerate d orbitals Fe's Mössbauer splittings were mostly 1.6 to 3 times too large."}, "notes": ["The gradients are for atoms at rest. Vzz is the tensor's principal value of largest size. A coupling is the size of eQVzz/h, for the isotope's tabulated quadrupole moment Q (Stone, IAEA, INDC(NDS)-0833, 2021). A site's number counts its element's sites in the structure's order.", "The gradients are those of the magnetic state, whose order, uneven filling of the orbitals or slight distortion can give a site a gradient or an asymmetry that the structure's symmetry forbids. Where it makes a site's atoms differ, the largest is given. An NQR line leaves out the hyperfine field of that order, which would split it.", "The remaining notes are on the crystal's structure and ground state.", "r²SCAN can give a metal moments that are too large, or that the real one lacks, and can choose the wrong order."], "caution": "Some of these results are doubtful; see the notes after them.", "structure": {"cell": {"a": 12.771, "b": 3.555, "c": 8.316, "beta": 104.11}, "sites": [["Y", "4i", 0.1338, 0, 0.0338], ["Y", "4i", 0.184, 0, 0.6365], ["Sc", "4i", 0.4696, 0, 0.6921]], "relaxed_in": "r²SCAN", "starting_structure": "a calculated one from the Alexandria database"}, "values": {"sites": {"Y1": {"Vzz_1e21_V_per_m2": 2.91, "asymmetry": 0.71}, "Y2": {"Vzz_1e21_V_per_m2": 0.92, "asymmetry": 0.99}, "Sc": {"Vzz_1e21_V_per_m2": 1.73, "asymmetry": 0.55, "Vzz_axis": "towards a neighbouring Y", "isotope": "45Sc", "quadrupole_coupling_size_MHz": 9.2, "highest_NQR_line_MHz": 1.91}}}, "ground_state": {"method": "r²SCAN", "program": "dft", "energy_above_hull_meV_per_atom": 31, "magnetic_order": "antiferromagnetic", "kind_of_order_is_decided_in_this_method": false}, "notes_on_the_results": {"notes": ["At Y1 and Y2, a coarser mesh of k-points may change the gradient by up to a quarter, or by 0.04 × 10²¹ V/m² where it is small.", "Where the asymmetry is near 1, Vzz's sign and axis say little.", "The remaining notes are on the crystal's structure and ground state.", "The magnetic order is undecided, since the lowest states are too close to rank with confidence."]}, "run_times": {"this_property": ["r²SCAN single point with electric field gradients, 2 runs (12 atoms, spin-polarised): 77 s (240 k-points) and 2.3 min (504 k-points) on 16 vCPUs (AMD EPYC)."]}}